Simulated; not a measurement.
{"material": "amorphous AlNbO₄ on monolayer WSe₂", "family": "amorphous insulators on monolayer channels", "design": {"channel": "WSe2", "host": "Nb", "guest": "Al", "share": 0.5, "nitrogen": 0}, "what": "one periodic stack of amorphous AlNbO₄ and monolayer WSe₂, with two interfaces", "formula": "Al21Nb21W12H8O88Se24", "method": "A stack is periodic, with one perfect trigonal prismatic sheet of 12 formula units between the two faces of a film of the insulator. The film was melted and quenched alone by the learned potential PET-MAD, with every mass set to 25 u, and four hydrogens on each face, which extra anions balance (two H₂O in an oxide). Restraints kept it within 21 Å, the anions apart, and each hydrogen on an anion near its face. That potential, with D3's dispersion, laid the sheet on the film and set the stack's height. Then r²SCAN+rVV10 relaxed its atoms for up to about eight steps at Γ, and r²SCAN at one other k-point lined up the sheet and the film's middle by the potentials at their atoms. The insulator's edges are medians over 6 cells of the glass alone, which PET-MAD quenched and r²SCAN relaxed. They are from PBE0 with 1/ε∞ of exact exchange, in one snapshot of PET-MAD's zero-point and 300 K vibrations. The sheet is cut from the 2H crystal, as r²SCAN+rVV10 relaxes that. Its edges are the free sheet's in HSE06, each moved as spin–orbit coupling moves r²SCAN's. The code is our DFT code, but for the crystal, the spin–orbit shifts and the glass's ε∞, which are VASP's.", "check_against_measurements": {"summary": "This method failed its check, against 20 barriers for holes by photoemission on MoS₂ and WS₂ of one or more layers. A change of insulator was 1.31 eV off (root mean square), where 0.5 was allowed and predicting no change gives 1.28. The values were 1.0 eV off, and the worst, one each of TiO₂ and ZnO, 2.5 eV. Three changes of channel on silica were 0.95 eV off, against 0.57. Six conduction edges by internal photoemission were from 0.4 eV too low to 1.4 eV too high. These figures are from before hydrogen was tethered to the anions in the melt. The channel's gap, which the barrier for electrons subtracts, is unchecked, as are the density, the permittivity and the bonds.", "properties": {}}, "caveats": ["The barriers rest on the dipoles of the film's faces, which the potential and the assumed amount of hydrogen set, and the standard errors leave that out. The potential feels no long-range field, and nothing keeps a film unpolarised. So a stack's barriers are for the film's middle, between faces whose own can differ by 2 eV. An insulator that is grown on a sheet may meet it quite differently, and its screening of the sheet's gap isn't included.", "A stack has a gap if r²SCAN gives it over 0.3 eV at its one k-point. The others are averaged in, and the mean is unsound if they are the majority.", "By our own rule, a cell is partly crystallised if its cations' strongest Bragg peak is over half a perfect crystal's. Glassy ones have 0.15 to 0.4 of it, and some lie between.", "The hybrid's gaps of these glasses can miss those of real films by about 2 eV either way. Silica's is 9.9 eV against a measured 8.9 (Afanas'ev and Stesmans, 2000).", "The quick quench leaves defects in some films, such as molecules of water, or silicon with under four anions."], "this_stack": {"electron_barrier_ev": -0.066, "hole_barrier_ev": 4.172, "r2scan_gap_at_one_k_point_ev": 1.111}, "mean_of_all_stacks": {"electron_barrier_ev": 0.143, "hole_barrier_ev": 3.961, "percent_with_a_gap": 93.75}, "partly_crystallised": false, "strongest_bragg_peak_of_the_cations": 0.271, "closest_pair_across_without_hydrogen": {"atoms": "Se–O", "angstrom": 2.99}, "hydrogens_on_no_anion": 0, "oxygens_with_two_or_more_hydrogens": 2, "quench_ps": 14.4, "structure_from_learned_potential": {"lattice_angstrom": [[11.424, 0.0, 0.0], [-5.712, 9.894, 0.0], [0.0, 0.0, 26.336]], "sites_fractional": [["W", 0.1647, 0.6829, 0.065], ["Se", 0.8316, 0.3502, 0.0021], ["Se", 0.8313, 0.3523, 0.1277], ["W", 0.3315, 0.0172, 0.0656], ["Se", 0.9988, 0.6844, 0.0018], ["Se", 0.9975, 0.683, 0.1277], ["W", 0.1656, 0.1846, 0.0662], ["Se", 0.8311, 0.8509, 0.0022], ["Se", 0.8307, 0.8513, 0.1278], ["W", 0.3307, 0.517, 0.0657], ["Se", 0.9982, 0.183, 0.0037], ["Se", 0.9973, 0.184, 0.1287], ["W", 0.4981, 0.8508, 0.0658], ["Se", 0.1645, 0.5161, 0.0021], ["Se", 0.1638, 0.5169, 0.1286], ["W", 0.4981, 0.3513, 0.0656], ["Se", 0.1651, 0.0177, 0.0028], ["Se", 0.1641, 0.0164, 0.1287], ["W", 0.6642, 0.6841, 0.0654], ["Se", 0.3313, 0.3506, 0.0028], ["Se", 0.3322, 0.3516, 0.1292], ["W", 0.8299, 0.0173, 0.0655], ["Se", 0.4974, 0.6838, 0.0025], ["Se", 0.4981, 0.6838, 0.1287], ["W", 0.6652, 0.1837, 0.0654], ["Se", 0.3318, 0.8509, 0.0025], ["Se", 0.3305, 0.8495, 0.1286], ["W", 0.8314, 0.5178, 0.0647], ["Se", 0.4984, 0.1838, 0.0025], ["Se", 0.4991, 0.1852, 0.1282], ["W", 0.9976, 0.8503, 0.0653], ["Se", 0.6643, 0.5175, 0.0021], ["Se", 0.6655, 0.518, 0.1283], ["W", 0.9981, 0.3509, 0.0654], ["Se", 0.664, 0.0168, 0.0023], ["Se", 0.6646, 0.0176, 0.1289], ["O", 0.1967, 0.5129, 0.83], ["O", 0.5702, 0.2486, 0.6754], ["Al", 0.8252, 0.9153, 0.7831], ["O", 0.2536, 0.9312, 0.4275], ["Nb", 0.3406, 0.335, 0.5841], ["O", 0.6514, 0.9441, 0.6843], ["O", 0.8422, 0.7378, 0.3202], ["O", 0.1228, 0.7436, 0.8162], ["O", 0.6674, 0.454, 0.732], ["O", 0.5712, 0.5891, 0.6899], ["Al", 0.6457, 0.3919, 0.3164], ["O", 0.8586, 0.251, 0.3333], ["O", 0.996, 0.5514, 0.6248], ["O", 0.162, 0.2111, 0.5923], ["Al", 0.5509, 0.7506, 0.6983], ["Al", 0.8121, 0.9614, 0.676], ["O", 0.1014, 0.7167, 0.3324], ["O", 0.9153, 0.3309, 0.4412], ["Nb", 0.0468, 0.8078, 0.7678], ["O", 0.3852, 0.457, 0.4422], ["O", 0.897, 0.4623, 0.7048], ["Al", 0.3465, 0.9759, 0.6119], ["O", 0.7302, 0.1927, 0.7405], ["Al", 0.151, 0.4313, 0.5531], ["O", 0.2038, 0.6047, 0.2566], ["O", 0.0797, 0.1147, 0.4768], ["O", 0.8759, 0.1637, 0.5297], ["Nb", 0.5786, 0.5025, 0.4286], ["O", 0.8814, 0.7024, 0.7236], ["O", 0.1291, 0.4871, 0.3555], ["O", 0.6352, 0.7597, 0.2628], ["O", 0.6274, 0.4972, 0.2753], ["O", 0.0463, 0.1948, 0.3828], ["Nb", 0.8351, 0.758, 0.5873], ["O", 0.8842, 0.5392, 0.8015], ["Nb", 0.5072, 0.3834, 0.801], ["Al", 0.0161, 0.4345, 0.6638], ["Al", 0.7715, 0.0808, 0.583], ["O", 0.3692, 0.3688, 0.8434], ["O", 0.6231, 0.2382, 0.2904], ["O", 0.9015, 0.659, 0.5369], ["Nb", 0.1906, 0.7578, 0.4455], ["O", 0.9696, 0.9129, 0.3957], ["Nb", 0.948, 0.2126, 0.7647], ["Nb", 0.5214, 0.7325, 0.57], ["O", 0.7596, 0.5547, 0.6377], ["Al", 0.2504, 0.2848, 0.4706], ["O", 0.3565, 0.2694, 0.5187], ["O", 0.3007, 0.6866, 0.4229], ["O", 0.0306, 0.4873, 0.5332], ["O", 0.2678, 0.0553, 0.6422], ["Nb", 0.0533, 0.5495, 0.8345], ["Nb", 0.6175, 0.1069, 0.6802], ["O", 0.9003, 0.0328, 0.7324], ["Nb", 0.2644, 0.1411, 0.7006], ["O", 0.3939, 0.2645, 0.7499], ["O", 0.2655, 0.1806, 0.4166], ["O", 0.4351, 0.9685, 0.668], ["O", 0.2448, 0.7939, 0.6108], ["O", 0.4192, 0.6901, 0.5112], ["O", 0.1765, 0.9839, 0.7464], ["O", 0.7926, 0.8166, 0.6471], ["Al", 0.482, 0.0493, 0.3029], ["Nb", 0.7782, 0.3841, 0.7647], ["O", 0.6407, 0.666, 0.5657], ["O", 0.326, 0.4901, 0.5773], ["Nb", 0.9264, 0.663, 0.3593], ["O", 0.6248, 0.0199, 0.2879], ["Al", 0.7274, 0.667, 0.2665], ["O", 0.5784, 0.6867, 0.4291], ["O", 0.6409, 0.9184, 0.5666], ["O", 0.691, 0.791, 0.7471], ["O", 0.0115, 0.6614, 0.4265], ["Nb", 0.7774, 0.8281, 0.4079], ["O", 0.9336, 0.8569, 0.8026], ["Al", 0.3684, 0.1048, 0.4108], ["O", 0.7716, 0.6512, 0.414], ["Al", 0.6987, 0.6358, 0.7393], ["O", 0.1099, 0.2608, 0.7924], ["O", 0.3804, 0.3338, 0.6571], ["O", 0.8399, 0.2276, 0.2259], ["O", 0.3958, 0.0385, 0.2399], ["Al", 0.4058, 0.6256, 0.4486], ["O", 0.1676, 0.3676, 0.4965], ["O", 0.9014, 0.9148, 0.5508], ["Nb", 0.5614, 0.8255, 0.3084], ["O", 0.5389, 0.3665, 0.5875], ["O", 0.9935, 0.7642, 0.6203], ["O", 0.8895, 0.0794, 0.6271], ["Al", 0.0512, 0.2174, 0.6401], ["O", 0.1878, 0.5511, 0.6805], ["Nb", 0.2784, 0.7329, 0.6815], ["O", 0.7255, 0.2907, 0.5246], ["Nb", 0.5851, 0.4236, 0.6588], ["O", 0.8634, 0.1834, 0.899], ["O", 0.4493, 0.0886, 0.5645], ["O", 0.9263, 0.3489, 0.8007], ["O", 0.0071, 0.5255, 0.8972], ["Al", 0.9306, 0.6271, 0.6715], ["Al", 0.8895, 0.3258, 0.5066], ["Al", 0.216, 0.3718, 0.8422], ["O", 0.801, 0.9371, 0.4617], ["O", 0.3926, 0.8565, 0.3049], ["O", 0.1875, 0.7653, 0.516], ["Al", 0.7502, 0.1935, 0.2816], ["O", 0.5662, 0.3933, 0.3756], ["O", 0.128, 0.1705, 0.6894], ["O", 0.8235, 0.4892, 0.3399], ["O", 0.8379, 0.7095, 0.2153], ["Nb", 0.992, 0.3217, 0.3804], ["O", 0.0568, 0.3594, 0.6103], ["O", 0.8279, 0.0513, 0.8167], ["O", 0.7138, 0.1662, 0.6215], ["O", 0.4169, 0.0926, 0.3518], ["O", 0.417, 0.6634, 0.3323], ["Nb", 0.0482, 0.6644, 0.5661], ["O", 0.1329, 0.3003, 0.8991], ["Al", 0.0869, 0.0806, 0.4119], ["Al", 0.9258, 0.0442, 0.5068], ["O", 0.6071, 0.4338, 0.4851], ["O", 0.4551, 0.7233, 0.6367], ["O", 0.4874, 0.1644, 0.4611], ["O", 0.1188, 0.7354, 0.7087], ["Nb", 0.2402, 0.6612, 0.3179], ["O", 0.6241, 0.3156, 0.8159], ["O", 0.6103, 0.5679, 0.7987], ["O", 0.6945, 0.8869, 0.3598], ["O", 0.4093, 0.7534, 0.7278], ["Nb", 0.544, 0.2459, 0.5228], ["O", 0.9876, 0.2843, 0.6981], ["H", 0.3628, 0.9533, 0.2221], ["H", 0.9274, 0.7823, 0.2219], ["H", 0.443, 0.1104, 0.2149], ["H", 0.9308, 0.3015, 0.2261], ["H", 0.17, 0.2566, 0.9192], ["H", 0.8432, 0.2546, 0.8932], ["H", 0.9637, 0.2297, 0.9013], ["H", 0.8286, 0.0858, 0.8519]]}, "structure_after_r2scan": {"lattice_angstrom": [[11.424, 0.0, 0.0], [-5.712, 9.894, 0.0], [0.0, 0.0, 26.336]], "sites_fractional": [["W", 0.1606, 0.7241, 0.0683], ["Se", 0.8275, 0.3915, 0.0057], ["Se", 0.828, 0.3941, 0.1326], ["W", 0.3271, 0.0586, 0.069], ["Se", 0.9941, 0.7254, 0.0051], ["Se", 0.9953, 0.7245, 0.1318], ["W", 0.1621, 0.2256, 0.0695], ["Se", 0.8275, 0.8927, 0.0059], ["Se", 0.8277, 0.8921, 0.1328], ["W", 0.3273, 0.5589, 0.0692], ["Se", 0.9939, 0.2253, 0.0074], ["Se", 0.9956, 0.2258, 0.1326], ["W", 0.4951, 0.8926, 0.0692], ["Se", 0.1612, 0.5576, 0.0052], ["Se", 0.1611, 0.5591, 0.1324], ["W", 0.495, 0.3937, 0.0691], ["Se", 0.161, 0.0588, 0.0056], ["Se", 0.1606, 0.0582, 0.1328], ["W", 0.6612, 0.7254, 0.0694], ["Se", 0.3283, 0.3927, 0.0059], ["Se", 0.3283, 0.393, 0.1328], ["W", 0.8268, 0.0583, 0.0698], ["Se", 0.4947, 0.7258, 0.0059], ["Se", 0.4941, 0.7253, 0.1327], ["W", 0.662, 0.2254, 0.0696], ["Se", 0.3283, 0.8924, 0.0056], ["Se", 0.3264, 0.8903, 0.1318], ["W", 0.8273, 0.5591, 0.0688], ["Se", 0.495, 0.2258, 0.0061], ["Se", 0.4948, 0.2268, 0.132], ["W", 0.9943, 0.8919, 0.0691], ["Se", 0.661, 0.5596, 0.0054], ["Se", 0.6614, 0.5591, 0.1328], ["W", 0.9946, 0.3931, 0.0694], ["Se", 0.6613, 0.059, 0.006], ["Se", 0.6606, 0.0584, 0.1333], ["O", 0.1978, 0.4922, 0.8283], ["O", 0.5755, 0.2327, 0.675], ["Al", 0.8283, 0.8988, 0.7813], ["O", 0.2617, 0.9202, 0.4283], ["Nb", 0.3444, 0.3216, 0.5824], ["O", 0.6553, 0.9273, 0.6822], ["O", 0.8089, 0.7419, 0.3301], ["O", 0.1259, 0.7275, 0.813], ["O", 0.669, 0.4388, 0.731], ["O", 0.5734, 0.5729, 0.689], ["Al", 0.6512, 0.4015, 0.3157], ["O", 0.8528, 0.2433, 0.3353], ["O", 0.9995, 0.5363, 0.6237], ["O", 0.1666, 0.199, 0.5914], ["Al", 0.5528, 0.7357, 0.6976], ["Al", 0.8158, 0.9435, 0.6738], ["O", 0.1017, 0.7293, 0.3327], ["O", 0.923, 0.3226, 0.4406], ["Nb", 0.0506, 0.7924, 0.7657], ["O", 0.3904, 0.4453, 0.4432], ["O", 0.8963, 0.4445, 0.7028], ["Al", 0.3518, 0.9606, 0.6108], ["O", 0.7339, 0.1746, 0.7393], ["Al", 0.1537, 0.4162, 0.5524], ["O", 0.1861, 0.6015, 0.2533], ["O", 0.0809, 0.0997, 0.4748], ["O", 0.8761, 0.1452, 0.5277], ["Nb", 0.5853, 0.4944, 0.4304], ["O", 0.8834, 0.686, 0.7219], ["O", 0.1205, 0.4855, 0.3528], ["O", 0.6267, 0.763, 0.2599], ["O", 0.6232, 0.5035, 0.2765], ["O", 0.0509, 0.1881, 0.381], ["Nb", 0.8336, 0.7384, 0.5842], ["O", 0.8866, 0.5209, 0.7997], ["Nb", 0.5115, 0.3707, 0.7994], ["Al", 0.016, 0.4166, 0.6626], ["Al", 0.7746, 0.0631, 0.5816], ["O", 0.3735, 0.3553, 0.8408], ["O", 0.626, 0.2467, 0.2908], ["O", 0.8971, 0.6364, 0.5355], ["Nb", 0.1904, 0.7453, 0.4446], ["O", 0.9765, 0.8957, 0.3924], ["Nb", 0.9496, 0.1938, 0.7637], ["Nb", 0.5207, 0.7142, 0.5696], ["O", 0.7614, 0.5394, 0.636], ["Al", 0.2513, 0.2686, 0.4693], ["O", 0.358, 0.2529, 0.5178], ["O", 0.2975, 0.6704, 0.4243], ["O", 0.0323, 0.471, 0.5323], ["O", 0.2734, 0.0412, 0.6406], ["Nb", 0.0579, 0.533, 0.8328], ["Nb", 0.6217, 0.0903, 0.6788], ["O", 0.9042, 0.0144, 0.7299], ["Nb", 0.2691, 0.1264, 0.6992], ["O", 0.3982, 0.2521, 0.7477], ["O", 0.2662, 0.1675, 0.4155], ["O", 0.4389, 0.9533, 0.6674], ["O", 0.2505, 0.7779, 0.6101], ["O", 0.424, 0.6773, 0.5101], ["O", 0.1808, 0.9684, 0.7439], ["O", 0.7955, 0.799, 0.6445], ["Al", 0.4791, 0.0515, 0.2991], ["Nb", 0.7801, 0.3654, 0.7638], ["O", 0.6377, 0.6454, 0.5646], ["O", 0.3293, 0.4784, 0.5769], ["Nb", 0.9326, 0.6825, 0.3614], ["O", 0.6217, 0.0244, 0.2859], ["Al", 0.7197, 0.6741, 0.2694], ["O", 0.5769, 0.6752, 0.425], ["O", 0.6425, 0.8996, 0.5666], ["O", 0.6931, 0.775, 0.7453], ["O", 0.0106, 0.6553, 0.4253], ["Nb", 0.7679, 0.8136, 0.3999], ["O", 0.9363, 0.8396, 0.8006], ["Al", 0.371, 0.0946, 0.4106], ["O", 0.7744, 0.6471, 0.4192], ["Al", 0.7028, 0.6208, 0.7381], ["O", 0.1112, 0.2413, 0.791], ["O", 0.3848, 0.32, 0.6552], ["O", 0.8453, 0.2425, 0.2276], ["O", 0.3979, 0.0613, 0.2391], ["Al", 0.4063, 0.6119, 0.4474], ["O", 0.1712, 0.3523, 0.4964], ["O", 0.8954, 0.8928, 0.5461], ["Nb", 0.5503, 0.8272, 0.3043], ["O", 0.5408, 0.3491, 0.5866], ["O", 0.9946, 0.7482, 0.6175], ["O", 0.8937, 0.0615, 0.6249], ["Al", 0.0534, 0.2018, 0.6393], ["O", 0.1877, 0.5323, 0.6807], ["Nb", 0.28, 0.7142, 0.6798], ["O", 0.7295, 0.2758, 0.524], ["Nb", 0.588, 0.408, 0.6586], ["O", 0.8634, 0.1388, 0.8992], ["O", 0.4552, 0.0738, 0.5636], ["O", 0.9293, 0.3318, 0.7983], ["O", 0.0124, 0.5113, 0.8951], ["Al", 0.9347, 0.6125, 0.6703], ["Al", 0.8919, 0.3086, 0.5054], ["Al", 0.2161, 0.3505, 0.8416], ["O", 0.8096, 0.9327, 0.453], ["O", 0.3844, 0.8573, 0.2984], ["O", 0.1854, 0.7508, 0.5154], ["Al", 0.7494, 0.1985, 0.2815], ["O", 0.573, 0.3891, 0.3767], ["O", 0.1335, 0.157, 0.688], ["O", 0.8287, 0.5121, 0.3379], ["O", 0.8506, 0.727, 0.2263], ["Nb", 0.9945, 0.3148, 0.3784], ["O", 0.0578, 0.343, 0.609], ["O", 0.8291, 0.0338, 0.8141], ["O", 0.7204, 0.1509, 0.6207], ["O", 0.4192, 0.0844, 0.3519], ["O", 0.4045, 0.6626, 0.3275], ["Nb", 0.0466, 0.6464, 0.5643], ["O", 0.1277, 0.2687, 0.896], ["Al", 0.0857, 0.0665, 0.4091], ["Al", 0.9239, 0.0258, 0.5022], ["O", 0.6102, 0.421, 0.4868], ["O", 0.4545, 0.7067, 0.6366], ["O", 0.4916, 0.1543, 0.4602], ["O", 0.1169, 0.7175, 0.7059], ["Nb", 0.2307, 0.6606, 0.3135], ["O", 0.6272, 0.3, 0.8132], ["O", 0.6165, 0.5549, 0.7979], ["O", 0.6742, 0.8782, 0.3588], ["O", 0.4103, 0.7369, 0.7269], ["Nb", 0.5488, 0.2333, 0.5222], ["O", 0.9879, 0.2656, 0.6964], ["H", 0.3576, 0.9845, 0.2158], ["H", 0.9219, 0.8193, 0.2275], ["H", 0.4432, 0.1435, 0.2186], ["H", 0.9335, 0.3217, 0.2279], ["H", 0.1773, 0.2711, 0.9259], ["H", 0.8307, 0.2008, 0.905], ["H", 0.9644, 0.1928, 0.9019], ["H", 0.8325, 0.0679, 0.8511]]}, "definitions": "The barrier for holes is the channel's valence edge less the insulator's, and that for electrons is the insulator's conduction edge less the channel's. By our own rule, the glass's valence edge passes over one filled level for every 20 anions, which in oxides usually puts it 0.2 to 0.7 eV under the highest, and with nitrogen can put it further. Its conduction edge passes over up to as many empty levels that are spread over fewer than ten atoms.", "run_times": ["r²SCAN and HSE06 on the channel in our DFT code, 2 runs (3 to 12 atoms): 24 to 45 s each on 16 vCPUs (AMD EPYC, Intel Xeon).", "melt, quench and vibrations of the glass with PET-MAD, 6 runs (108 atoms): 1,263 to 2,820 s each on 4 vCPUs (AMD EPYC, Intel Xeon).", "r²SCAN relaxation of the glass in our DFT code, 6 runs (108 atoms): 169 to 514 s each on 16 vCPUs (AMD EPYC, Intel Xeon).", "levels of the glass in our DFT code, once with HSE06 and twice with dielectric-dependent PBE0, 6 runs (108 atoms): 266 to 486 s each on 16 vCPUs (AMD EPYC, Intel Xeon).", "melt and quench of the film with PET-MAD, 16 runs (138 atoms): 1,612 to 2,773 s each on 4 vCPUs (AMD EPYC).", "relaxation of the sheet on the film with PET-MAD and D3, 16 runs (174 atoms): 408 to 718 s each on 4 vCPUs (AMD EPYC).", "r²SCAN+rVV10 relaxation of the stack in our DFT code, 16 runs (174 atoms): 78 to 182 s each on 16 vCPUs (AMD EPYC)."]}